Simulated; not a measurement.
{"title": "HF breaking the Si–Si chain bond of (*Si)(*SiF)₂SiF, on Si(110), with one F on each top Si atom", "sort": "cleavage of a chain bond", "process": "chemical etching, by neutral molecules or atoms in a vacuum, with no ions, light or solvent", "equation": "(*Si)(*SiF)₂SiF + HF(g) → (*Si)(*SiF)SiF₂ + *SiHF", "notation": "A star marks an atom that is bound to the rest of the solid, a dot a dangling bond, and (g) one molecule or atom in the gas.", "surface": "Si(110), with one F on each top Si atom. It was made from the H-ended face, with F in place of each H.", "molecules": ["HF, hydrogen fluoride"], "series": [{"series": "A molecule breaks one of a surface atom's bonds (the proton's relay: none; the surface: Si(110), with one F on each top Si atom; the site: 1; the bond: to *SiF (a chain bond); the atom's end groups: F; the atom's bonds to the solid: 3)", "what_changes": "the etchant", "here": "HF"}, {"series": "A molecule breaks one of a surface atom's bonds (the etchant: HF; the proton's relay: none; the surface: Si(110), with one F on each top Si atom; the site: 1; the atom's end groups: F; the atom's bonds to the solid: 3; the kind of bond: one to the solid)", "what_changes": "the bond", "here": "to *SiF (a chain bond)"}, {"series": "A molecule breaks one of a surface atom's bonds (the etchant: HF; the proton's relay: none; the atom's end groups: F; the atom's bonds to the solid: 3; the kind of bond: one to the solid)", "what_changes": "the surface and its site, and where an atom has unlike bonds the one that breaks", "here": "Si(110), with one F on each top Si atom; site 1; (*Si)(*SiF)₂SiF; bond to *SiF (a chain bond)"}, {"series": "A molecule breaks one of a surface atom's bonds (the etchant: HF; the proton's relay: none; the surface: Si(110), with one F on each top Si atom; the site: 1; the atom's end groups at first: F; the kind of bond: one to the solid; the earlier steps' gas: F₂)", "what_changes": "the number of earlier steps on that atom, and where an atom has unlike bonds the one that breaks", "here": "0, (*Si)(*SiF)₂SiF, bond to *SiF (a chain bond)"}], "method": {"slab": "The slab was cut from the bulk crystal, with 5 atomic layers and an H-capped back. The lowest layer and its H are held. For this record DFT relaxed all but the 24 held atoms of the slab's 84 (Si₆₀H₁₂F₁₂), in a periodic cell of 11.53 by 10.87 Å at 90° (1.25 nm²) that is 25 Å high. The cell's sides and the held atoms' places were set beforehand, with our DFT code, another plane-wave PAW code.", "dft": "Plane-wave PAW DFT in VASP 6.6.1, with a cutoff of 500 eV, a 2×2 mesh of k-points shifted from Γ by 0.5 and 0.5 of a step, Gaussian smearing of 0.01 eV and a dipole correction. Each gas is one molecule in a box, at the same cutoff. The PAW datasets are VASP's F_GW_new, H_GW and Si, whose projectors are applied in real space on slabs. Structures were converged on r²SCAN+rVV10's own forces, to 0.03 eV/Å unless a doubt says otherwise, by our optimiser, in which a learned potential only chooses the next point. Each energy is then a single point from a fresh start, with its total moment held at a whole number. Where a closed shell on a slab had orbitals that polarise easily, or a narrow gap, a start with opposed moments was tried too, and a triplet if that won, if the gap was narrow or, in r²SCAN+rVV10, if one atom had filled and empty levels close together. A molecule with a small gap was tried at other total moments. Other methods began from r²SCAN+rVV10's moments, and on a slab kept an open shell's total. The lowest state is given, and that search can miss a lower one. The values in HSE06-D3(BJ), rev-vdW-DF2 and RPBE are such single points on r²SCAN+rVV10's structures, and not those methods' own minima or saddles. RPBE has no dispersion term, so can put a state that dispersion binds, as it does a large adsorbed molecule, far too high. Short launches in RPBE start each run, seed its spins, and print the charges of r²SCAN+rVV10's orbitals, which they then hold still. Their energies and forces, of which VASP can warn, aren't used. HSE06's exact exchange is on VASP's coarser grid (PRECFOCK = Fast), which by an estimate puts about 1% of such cases off by 0.02 to 0.05 eV, or over 10% of a small value.", "search": "Paths were searched with the potential PET-MAD (PET-MAD-S 1.6, learned from r²SCAN without spin), with D3(BJ) added. From 2 choices of reacting atoms it relaxed 95 poses with the bonds half made, tried to climb from 1 of them to saddles, and drove the bonds from 10 other starts, and found 7 paths, repeats included. 4 of the lowest paths were then tried in DFT. The record gives one that runs downhill from the gas if there is one, and otherwise the lowest, preferring those without side reactions. Each saddle has a negative curvature in DFT, and was followed down on both sides. A lower path, or another reaction altogether, may exist. Any barrier between the gas and the path's start wasn't searched for in DFT. Beside those counts, a second search from 21 new starts, with another learned potential, offered DFT two further paths. The path that is given came from it. The lowest product was also sought by a second search, from new starts.", "clusters": "A value “on a cluster” is the slab's in HSE06-D3(BJ), plus the named method's less HSE06-D3(BJ)'s on H13F3Si6, which is cut from each structure around the reacting atoms, with H on its 12 cut bonds. A gas is its own cluster. Those runs are PySCF's, all-electron and scalar-relativistic (X2C), with density fitting and no counterpoise correction. The functionals are in x2c-TZVPPall with added diffuse functions, and the VV10 and rVV10 terms are evaluated on densities that were converged without them. CCSD(T) is on restricted Hartree–Fock orbitals in x2c-TZVPPall, with a frozen core, and without the empty natural orbitals that MP2 and HSE06 hardly fill. MP2 adds those orbitals and the step to x2c-QZVPPall with diffuse functions, without extrapolating. Whatever the cluster leaves out, such as most of a molecule's binding by dispersion, stays the hybrid's. As a test of the cut, the change from r²SCAN+rVV10 to HSE06-D3(BJ) in the barrier differs by 0.04 eV between cluster and slab, or 2% of that value. In six steps of deposition, ωB97M-V's values on a cluster lay a mean 0.07 eV (6%) from its values on the whole slab in our DFT code, mostly binding more, and 0.19 eV (25%) for one adsorption.", "zero_point_terms": "They are harmonic, from the vibrations of 10 atoms at and around the reacting bonds, with all the others held. DFT's are from central differences of 0.03 Å, which soften the turning of an X–H, so that a free H₂'s or HF's reads up to about 200i cm⁻¹. "}, "known_errors": ["Where 17 saddles from the same search were set against experiments, mostly for small molecules on silicon and metals, r²SCAN+rVV10's energy from the gas was off by 0.38 eV on average (70% of their mean size), and too low in 16. Against seven measured activation energies of eliminations from silanes, halodisilanes and germanes in the gas, r²SCAN+rVV10 with zero-point terms was off by 0.18 eV on average (8%), and missed our mark on the changes between like reactions (0.28 eV off, or about 100% of their mean size). On those molecules ωB97M-V (7%) and CCSD(T) (5%) met our marks. The highest step of one atom's removal didn't predict the measured activation energies of eight whole etches of Si and SiO₂, and missed our mark. Three of those, all by halogens or their atoms, had a stage for which no path to a stable product was found, and the other five were off by 0.8 eV on average (about 80%). These checks, and any counts of repeated searches, are from calculations in our DFT code, another code. The quickest 26 of 28 steps that were searched afresh in both codes had the same sort of outcome, though in one a search found only a part of the path. Their r²SCAN+rVV10 barriers and other energies differed by a mean 0.018 eV (under 2%), and by at most 0.05 eV but for two reaction energies (0.13 and 0.28 eV), whose searches probably found different products. The other 2 weren't compared.", "In a random 44 steps with a whole barrier, a harder search from another seed moved that by a mean 0.04 eV (3%), and lowered no highest saddle by over 0.05 eV, but in two it found only a barrier 0.3 or 0.5 eV (5 or 48%) higher. Of eight with a partial or stray path, it lowered one by 1.05 eV (75% of those barriers' mean). Of 11 with no barrier, it gave a saddle in one. ", "Energies are electronic ones, extrapolated to no smearing, with no zero-point, thermal or entropy terms and no spin–orbit coupling. They hold for this slab and coverage, and the slab's size wasn't varied for this case."], "reacting_bonds": {"mechanism_searched": "The reacting Si atom gains F, and the Si atom from which it parts gains H.", "site_and_mechanism": "directly", "bonds_to_form": ["Si49–F85", "Si56–H86"], "bonds_to_break": ["F85–H86", "Si49–Si56"]}, "outcome": "One saddle was found on the path.", "values": [{"quantity": "barrier", "definition": "The energy of the saddle less that of the path's start.", "eV": {"r²SCAN+rVV10": 1.9, "CCSD(T) on a cluster": 2.3, "HSE06-D3(BJ)": 2.11, "rev-vdW-DF2": 1.83, "RPBE": 2.0, "ωB97M-V on a cluster": 2.17}, "agreement": "The slab's 3 methods with dispersion span 0.28 eV, or 15% of r²SCAN+rVV10's value.", "zero_point_term_to_add_eV": {"r²SCAN+rVV10": -0.11}}, {"quantity": "saddle's energy from the gas", "definition": "The energy of the saddle less that of the reactants apart. It's negative where the saddle lies below the gas's level.", "eV": {"r²SCAN+rVV10": 1.62, "CCSD(T) on a cluster": 2.12, "HSE06-D3(BJ)": 1.93, "rev-vdW-DF2": 1.62, "RPBE": 2.06, "ωB97M-V on a cluster": 1.95}, "agreement": "The slab's 3 methods with dispersion agree on the sign, and span 0.31 eV, or 19% of r²SCAN+rVV10's value. RPBE, without dispersion, has the same sign as r²SCAN+rVV10.", "zero_point_term_to_add_eV": {"r²SCAN+rVV10": -0.06}}, {"quantity": "reverse barrier", "definition": "The energy of the saddle less that of the path's end.", "eV": {"r²SCAN+rVV10": 2.0, "CCSD(T) on a cluster": 2.36, "HSE06-D3(BJ)": 2.06, "rev-vdW-DF2": 1.8, "RPBE": 1.66, "ωB97M-V on a cluster": 2.28}, "agreement": "The slab's 3 methods with dispersion span 0.26 eV, or 13% of r²SCAN+rVV10's value.", "zero_point_term_to_add_eV": {"r²SCAN+rVV10": -0.12}}, {"quantity": "largest rise", "definition": "Each method's own largest rise from one state to a later one, between the reactants and the products, among the states that it calculated. In r²SCAN+rVV10 it's from the path's start to the saddle.", "eV": {"r²SCAN+rVV10": 1.9, "CCSD(T) on a cluster": 2.3, "HSE06-D3(BJ)": 2.11, "rev-vdW-DF2": 1.83, "RPBE": 2.06, "ωB97M-V on a cluster": 2.17}, "agreement": "The slab's 3 methods with dispersion span 0.28 eV, or 15% of r²SCAN+rVV10's value.", "zero_point_term_to_add_eV": {"r²SCAN+rVV10": -0.11}}, {"quantity": "adsorption energy", "definition": "The energy of the path's start less that of the reactants apart. It's negative where the gas binds, before it reacts. Only places near the reacting sites were searched.", "eV": {"r²SCAN+rVV10": -0.29, "CCSD(T) on a cluster": -0.18, "HSE06-D3(BJ)": -0.18, "rev-vdW-DF2": -0.2, "RPBE": 0.06, "ωB97M-V on a cluster": -0.22}, "agreement": "The slab's 3 methods with dispersion agree on the sign, and span 0.11 eV, or 38% of r²SCAN+rVV10's value. RPBE, without dispersion, has the opposite sign to r²SCAN+rVV10.", "zero_point_term_to_add_eV": {"r²SCAN+rVV10": 0.05}}, {"quantity": "reaction energy", "definition": "The energy of the path's end less that of the reactants apart. It's negative where the step releases energy. The product is the minimum in which this path ends, and may not be the lowest.", "eV": {"r²SCAN+rVV10": -0.39, "CCSD(T) on a cluster": -0.24, "HSE06-D3(BJ)": -0.13, "rev-vdW-DF2": -0.18, "RPBE": 0.41, "ωB97M-V on a cluster": -0.33}, "agreement": "The slab's 3 methods with dispersion agree on the sign, and span 0.26 eV, or 67% of r²SCAN+rVV10's value. RPBE, without dispersion, has the opposite sign to r²SCAN+rVV10.", "zero_point_term_to_add_eV": {"r²SCAN+rVV10": 0.05}}], "rate_constants": {"about": "log₁₀ of rates in s⁻¹ over one saddle at one site, by harmonic transition-state theory. Each takes its method's energies, and r²SCAN+rVV10's quantum vibrations of the atoms that the zero-point terms cover, with those under 50 cm⁻¹ raised to that. The spread is that of the methods with dispersion. It isn't the whole error, since tunnelling, other paths, anharmonic motion and the other atoms' entropy are left out. None is given where a barrier is too low for the theory, or from a molecule that the method binds by under 3kT. They haven't been checked against measurements, and aren't rates of growth or etching.", "tables": [{"of": "From the gas over the saddle. It's for a free site and an ideal gas at 1 Torr, and holds while adsorbed molecules mostly desorb again. None is given where they would mostly fill the site.", "rates": [{"celsius": 25, "log10_per_second": {"r²SCAN+rVV10": -23.2, "CCSD(T) on a cluster": -31.7, "HSE06-D3(BJ)": -28.5, "rev-vdW-DF2": -23.3, "RPBE": -30.8, "ωB97M-V on a cluster": -28.8}, "spread_in_decades": 8.5}, {"celsius": 250, "log10_per_second": {"r²SCAN+rVV10": -12.0, "CCSD(T) on a cluster": -16.9, "HSE06-D3(BJ)": -15.0, "rev-vdW-DF2": -12.0, "RPBE": -16.3, "ωB97M-V on a cluster": -15.2}, "spread_in_decades": 4.9}, {"celsius": 600, "log10_per_second": {"r²SCAN+rVV10": -5.9, "CCSD(T) on a cluster": -8.8, "HSE06-D3(BJ)": -7.7, "rev-vdW-DF2": -5.9, "RPBE": -8.5, "ωB97M-V on a cluster": -7.8}, "spread_in_decades": 2.9}]}, {"of": "From the path's start over the saddle. The molecule can desorb instead, so this doesn't rank gases by how readily they react.", "rates": [{"celsius": 25, "log10_per_second": {"r²SCAN+rVV10": -18.7, "CCSD(T) on a cluster": -25.4, "HSE06-D3(BJ)": -22.1, "rev-vdW-DF2": -17.4, "RPBE": null, "ωB97M-V on a cluster": -23.1}, "spread_in_decades": 8.0}, {"celsius": 250, "log10_per_second": {"r²SCAN+rVV10": -5.8, "CCSD(T) on a cluster": null, "HSE06-D3(BJ)": null, "rev-vdW-DF2": -5.0, "RPBE": null, "ωB97M-V on a cluster": -8.3}}, {"celsius": 600, "log10_per_second": {"r²SCAN+rVV10": 1.1, "CCSD(T) on a cluster": null, "HSE06-D3(BJ)": null, "rev-vdW-DF2": null, "RPBE": null, "ωB97M-V on a cluster": null}}]}, {"of": "Backwards from the path's end over the saddle.", "rates": [{"celsius": 25, "log10_per_second": {"r²SCAN+rVV10": -19.1, "CCSD(T) on a cluster": -25.2, "HSE06-D3(BJ)": -20.1, "rev-vdW-DF2": -15.6, "RPBE": -13.3, "ωB97M-V on a cluster": -23.8}, "spread_in_decades": 9.6}, {"celsius": 250, "log10_per_second": {"r²SCAN+rVV10": -5.1, "CCSD(T) on a cluster": -8.6, "HSE06-D3(BJ)": -5.7, "rev-vdW-DF2": -3.1, "RPBE": -1.8, "ωB97M-V on a cluster": -7.8}, "spread_in_decades": 5.5}, {"celsius": 600, "log10_per_second": {"r²SCAN+rVV10": 2.4, "CCSD(T) on a cluster": 0.3, "HSE06-D3(BJ)": 2.1, "rev-vdW-DF2": 3.6, "RPBE": 4.4, "ωB97M-V on a cluster": 0.8}, "spread_in_decades": 3.3}]}]}, "notes": ["A separate search over sites and conformers found no product of this equation alone that lies more than 0.05 eV below this path's."], "states": {"about": "All of these are r²SCAN+rVV10's, unless a key names another method. An atom's number is its place in the cell, and a bonded neighbour is any atom within about 1.3 times the sum of the covalent radii, which at a saddle can be a mere contact. Energies count from the surface before the step, with any arriving gas far away. An imaginary wavenumber is from DFT's curvature along a direction that the optimiser's model gave, so its size is roughly a lower limit. Stiff vibrations are the harmonic ones above 1300 cm⁻¹, of the atoms around the reacting bonds alone. A slab's gap and edges are those of the whole thin slab at its k-points, surface states and underside included, so they aren't the material's own. Those points omit Γ, so they can overstate even the slab's gap, and serve only to compare states. Where a molecule has no bound empty level, its LUMO is a state of its box. The dipole is the whole cell's, and is positive where its positive end is on top. Bader's charges are left out where their basins were doubtful, and on a slab with covalent bonds between like atoms, where their signs can mislead. Hirshfeld's are on another scale, and are usually several times smaller. ", "in_order": [{"state": "the surface before the step", "is": "a minimum", "lengths_Å": {"Si49–Si56": 2.35}, "bonded_neighbours_Å": {"Si49": "F73 1.60, Si56 2.35, Si58 2.35, Si46 2.36", "Si56": "F80 1.60, Si53 2.35, Si49 2.35, Si38 2.36"}, "hirshfeld_charges_e": {"Si49": 0.18, "Si56": 0.18}, "gap_eV": {"r²SCAN+rVV10": 2.0, "HSE06-D3(BJ)": 2.43}, "band_edges_from_the_vacuum_eV": {"r²SCAN+rVV10": {"highest_filled": -7.01, "lowest_empty": -5.02}, "HSE06-D3(BJ)": {"highest_filled": -7.38, "lowest_empty": -4.95}}, "dipole_e_Å": -1.21}, {"state": "the arriving gas", "is": "a molecule of HF", "lengths_Å": {"F85–H86": 0.92}, "stiff_vibrations_per_cm": [4055], "bonded_neighbours_Å": {"F85": "H86 0.92", "H86": "F85 0.92"}, "hirshfeld_charges_e": {"F85": -0.22, "H86": 0.22}, "homo_lumo_gap_eV": {"r²SCAN+rVV10": 9.72, "HSE06-D3(BJ)": 10.73}}, {"state": "the path's start", "is": "a minimum", "energy_eV": -0.29, "lengths_Å": {"Si49–F85": 2.92, "Si56–H86": 3.15, "F85–H86": 0.93, "Si49–Si56": 2.35}, "stiff_vibrations_per_cm": [3949], "bonded_neighbours_Å": {"Si49": "F73 1.60, Si56 2.35, Si58 2.35, Si46 2.38", "Si56": "F80 1.62, Si53 2.34, Si49 2.35, Si38 2.36", "F85": "H86 0.93", "H86": "F85 0.93"}, "hirshfeld_charges_e": {"Si49": 0.18, "Si56": 0.17, "F85": -0.17, "H86": 0.19}, "gap_eV": {"r²SCAN+rVV10": 2.0, "HSE06-D3(BJ)": 2.43}, "dipole_e_Å": -1.16}, {"state": "the saddle", "is": "a saddle", "energy_eV": 1.62, "lengths_Å": {"Si49–F85": 1.87, "Si56–H86": 1.77, "F85–H86": 1.23, "Si49–Si56": 2.68}, "angles_deg": {"H86–F85–Si49": 65, "Si56–Si49–F85": 80, "F85–H86–Si56": 175, "Si49–Si56–H86": 40}, "imaginary_wavenumber_per_cm": 1052, "stiff_vibrations_per_cm": [1676], "bonded_neighbours_Å": {"Si49": "F73 1.61, F85 1.87, H86 1.74, Si58 2.34, Si46 2.46, Si56 2.68", "Si56": "F80 1.62, H86 1.77, Si53 2.33, Si38 2.35, Si49 2.68", "F85": "H86 1.23, Si49 1.87", "H86": "F85 1.23, Si49 1.74, Si56 1.77"}, "hirshfeld_charges_e": {"Si49": 0.25, "Si56": 0.18, "F85": -0.12, "H86": 0.05}, "gap_eV": {"r²SCAN+rVV10": 1.95, "HSE06-D3(BJ)": 2.39}, "dipole_e_Å": -1.24}, {"state": "the path's end", "is": "a minimum", "energy_eV": -0.39, "lengths_Å": {"Si49–F85": 1.61, "Si56–H86": 1.51, "F85–H86": 2.29, "Si49–Si56": 3.09}, "stiff_vibrations_per_cm": [2047], "bonded_neighbours_Å": {"Si49": "F85 1.61, F73 1.61, H86 1.89, Si58 2.36, Si46 2.37", "Si56": "H86 1.51, F80 1.59, Si38 2.31, Si53 2.33", "F85": "Si49 1.61", "H86": "Si56 1.51, Si49 1.89"}, "hirshfeld_charges_e": {"Si49": 0.3, "Si56": 0.24, "F85": -0.15, "H86": -0.09}, "gap_eV": {"r²SCAN+rVV10": 2.0, "HSE06-D3(BJ)": 2.44}, "dipole_e_Å": -1.24, "other_bonds_since_the_reactants": "Si49–H86 formed"}]}, "structures": {"about": "Positions in Å of the reacting groups and the atoms that hold them, with the vacuum along +z. The minima and saddles are r²SCAN+rVV10's. The slab is periodic in its plane, so two bonded atoms may be printed a cell apart.", "the path's start": "Si38 3.85 6.78 12.95; Si46 5.77 2.76 12.97; Si49 5.77 4.10 14.93; Si53 1.92 4.08 14.89; Si56 3.84 5.43 14.88; Si58 7.70 5.44 14.90; F73 5.77 3.02 16.12; F80 3.78 6.47 16.12; F85 5.70 5.34 17.57; H86 5.39 6.21 17.50", "the saddle": "Si38 3.89 6.78 12.92; Si46 5.70 2.83 13.03; Si49 5.95 4.02 15.18; Si53 1.91 4.02 14.84; Si56 3.72 5.48 14.88; Si58 7.76 5.47 14.89; F73 6.10 2.56 15.83; F80 3.39 6.60 16.00; F85 5.74 4.64 16.92; H86 4.87 5.00 16.13", "the path's end": "Si38 3.75 6.95 12.85; Si46 5.80 2.66 13.01; Si49 6.14 3.70 15.12; Si53 1.97 4.08 14.85; Si56 3.73 5.60 14.72; Si58 7.72 5.44 14.95; F73 7.05 2.57 15.83; F80 3.97 6.37 16.09; F85 4.95 3.74 16.21; H86 5.04 4.99 14.29"}, "run_times": ["search for the step's paths with the learned potential PET-MAD and D3(BJ) (86 atoms): 1,333 s on 16 vCPUs (AMD EPYC).", "starts for a second search with the learned potential PET-MAD and D3(BJ) (86 atoms): 175 s on 8 vCPUs (AMD EPYC).", "searches for saddles and their ends with a learned potential, and not DFT (86 atoms): 59 s on one shared H100.", "single points on a second search's paths with the learned potential PET-MAD and D3(BJ) (86 atoms): 29 s on 4 vCPUs (AMD EPYC).", "search for the lowest product with the learned potential PET-MAD and D3(BJ) (86 atoms): 243 s on 16 vCPUs (AMD EPYC).", "first guesses at the step's saddles with the learned potential PET-MAD and D3(BJ) (86 atoms): 224 s on 16 vCPUs (AMD EPYC).", "relaxations with a learned potential, and not DFT (86 atoms): 62 s on one shared H100.", "checks of the proposed structures with the learned potential PET-MAD and D3(BJ) (86 atoms): 16 s on 8 vCPUs (AMD EPYC).", "single points of a molecule or a capped cluster in HSE06-D3(BJ), ωB97M-V, r²SCAN+rVV10, in a triple-zeta basis, in PySCF, 5 runs (2 to 22 atoms): 10 to 218 s each on 8 vCPUs (AMD EPYC, Intel Xeon).", "CCSD(T) of a molecule or a capped cluster in a triple-zeta basis, with MP2 in a quadruple-zeta one, in PySCF, 4 runs (20 to 22 atoms): 444 to 1,055 s each on 16 vCPUs (AMD EPYC).", "CCSD(T) of a molecule or a capped cluster in a triple-zeta basis, with MP2 in a quadruple-zeta one, in PySCF (2 atoms): 10 s on 8 vCPUs (AMD EPYC)."]}